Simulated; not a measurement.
{"series": "Light impurities in C49 TiSi₂, between the sites", "what_changes": "the guest", "about": "These values are gathered from the members' own records, and the series may have further members that aren't given here. A pair of members is compared in the methods that have both. The methods disagree on it if two put it in opposite orders, each by more than any stated margin, and it's otherwise too close to tell if one is within that margin. Signs are counted likewise. A percentage is null where the mean size is within the margin. Agreement between methods doesn't show that they're right.", "quantities": [{"quantity": "the static solution energy from the guest's element, in eV", "methods_and_checks": ["Calculated in VASP, in an ideal crystal, at r²SCAN's structures, which began from learned potentials' searches. The other methods are single points. We found no sound measurement for this sort of guest and host, so these values are unchecked."], "members": [{"member": "H", "note": "The guest's element is taken as H₂ gas.", "r²SCAN": 1.13, "r²SCAN+rVV10": 1.1, "PBEsol": 0.94, "RPBE": 1.21}, {"member": "He", "note": "The guest's element is taken as He gas.", "r²SCAN": 4.1, "r²SCAN+rVV10": 4.09, "PBEsol": 3.83, "RPBE": 3.99}, {"member": "B", "note": "The guest's element is taken as α-rhombohedral B.", "r²SCAN": 2.3, "r²SCAN+rVV10": 2.34, "PBEsol": 2.29, "RPBE": 2.17}, {"member": "C", "note": "The guest's element is taken as diamond, which is not its standard state.", "r²SCAN": 2.43, "r²SCAN+rVV10": 2.47, "PBEsol": 2.46, "RPBE": 2.29}, {"member": "N", "note": "The guest's element is taken as N₂ gas.", "r²SCAN": 1.12, "r²SCAN+rVV10": 1.02, "PBEsol": 0.95, "RPBE": 1.47}, {"member": "O", "note": "The guest's element is taken as O₂ gas.", "r²SCAN": -0.67, "r²SCAN+rVV10": -0.76, "PBEsol": -0.68, "RPBE": -0.23}, {"member": "F", "note": "The guest's element is taken as F₂ gas.", "r²SCAN": 0.35, "r²SCAN+rVV10": 0.31, "PBEsol": 0.6, "RPBE": 0.74}, {"member": "P", "note": "The guest's element is taken as P₂ gas, which is not its standard state. In its lowest form the guest has taken a host atom's site, and pushed that atom out. In the lowest interstitial at least one of the host's atoms has left its own site, which may take a high barrier. The values assume that such an atom stays near, though it may go off altogether and leave the guest with a vacancy. By the quicker settings, the guest in the undisturbed crystal lies about 0.9 eV higher, and would have a higher solution energy, a stronger binding to vacancies and perhaps a lower barrier, by up to that much. Its own record lists a doubt.", "r²SCAN": 3.49, "r²SCAN+rVV10": 3.35, "PBEsol": 3.2, "RPBE": 3.55}, {"member": "S", "note": "The guest's element is taken as S₂ gas, which is not its standard state.", "r²SCAN": 4.29, "r²SCAN+rVV10": 4.16, "PBEsol": 3.77, "RPBE": 4.17}, {"member": "Cl", "note": "The guest's element is taken as Cl₂ gas.", "r²SCAN": 5.99, "r²SCAN+rVV10": 5.87, "PBEsol": 5.6, "RPBE": 5.93}, {"member": "Ar", "note": "The guest's element is taken as Ar gas. In the lowest interstitial at least one of the host's atoms has left its own site, which may take a high barrier. The values assume that such an atom stays near, though it may go off altogether and leave the guest with a vacancy. Its own record lists a doubt.", "r²SCAN": 10.79, "r²SCAN+rVV10": 10.72, "PBEsol": 10.58, "RPBE": 10.68}, {"member": "Br", "note": "The guest's element is taken as Br₂ gas, which is not its standard state. In its lowest form the guest has taken a host atom's site, and pushed that atom out. In the lowest interstitial at least one of the host's atoms has left its own site, which may take a high barrier. The values assume that such an atom stays near, though it may go off altogether and leave the guest with a vacancy. Its own record lists a doubt.", "r²SCAN": 7.34, "r²SCAN+rVV10": 7.23, "PBEsol": 7.19, "RPBE": 7.24}, {"member": "I", "note": "The guest's element is taken as I₂ gas, which is not its standard state. In its lowest form the guest has taken a host atom's site, and pushed that atom out. In the lowest interstitial at least one of the host's atoms has left its own site, which may take a high barrier. The values assume that such an atom stays near, though it may go off altogether and leave the guest with a vacancy. Its own record lists a doubt.", "r²SCAN": 8.73, "r²SCAN+rVV10": 8.56, "PBEsol": 8.3, "RPBE": 8.5}], "agreement": {"margin": 0.03, "all methods": {"on_each_member's_sign": {"agree": 13, "disagree": 0}, "on_each_pair's_order": {"agree": 76, "disagree": 2}}, "r²SCAN+rVV10 against r²SCAN": {"on_each_member's_sign": {"agree": 13, "disagree": 0}, "on_each_pair's_order": {"agree": 77, "disagree": 0, "too_close_to_tell": 1}, "mean_difference": -0.0715, "mean_absolute_difference_as_percent_of_the_mean_size": 2.1, "mean_absolute_difference_in_changes_between_members_as_percent_of_their_mean_size": 2.0}, "PBEsol against r²SCAN": {"on_each_member's_sign": {"agree": 13, "disagree": 0}, "on_each_pair's_order": {"agree": 76, "disagree": 1, "too_close_to_tell": 1}, "mean_difference": -0.182, "mean_absolute_difference_as_percent_of_the_mean_size": 5.5, "mean_absolute_difference_in_changes_between_members_as_percent_of_their_mean_size": 6.1}, "RPBE against r²SCAN": {"on_each_member's_sign": {"agree": 13, "disagree": 0}, "on_each_pair's_order": {"agree": 77, "disagree": 0, "too_close_to_tell": 1}, "mean_difference": 0.0246, "mean_absolute_difference_as_percent_of_the_mean_size": 4.4, "mean_absolute_difference_in_changes_between_members_as_percent_of_their_mean_size": 6.2}}}, {"quantity": "the static migration barrier in the easiest direction, in eV", "methods_and_checks": [{"for": ["H"], "about": "Calculated in VASP, in an ideal crystal, at r²SCAN's structures, which began from learned potentials' searches. The other methods are single points. A check against measurements of hydrogen in compounds had too few cases for a verdict."}, {"for": ["He", "F", "P", "S", "Cl", "Ar", "Br", "I"], "about": "Calculated in VASP, in an ideal crystal, at r²SCAN's structures, which began from learned potentials' searches. The other methods are single points. We found no sound measurement for this sort of guest and host, so these values are unchecked."}, {"for": ["B", "C", "N", "O"], "about": "Calculated in VASP, in an ideal crystal, at r²SCAN's structures, which began from learned potentials' searches. The other methods are single points. A check against measurements of B, C, N or O in compounds had too few cases for a verdict."}], "members": [{"member": "H", "note": "With vacancies in equilibrium, r²SCAN has at most about 10^-3 of the guests as interstitials at 400 °C.", "r²SCAN": 0.3, "r²SCAN+rVV10": 0.3, "PBEsol": 0.25, "RPBE": 0.26}, {"member": "He", "note": "With vacancies in equilibrium, r²SCAN has at most about 10^-13 of the guests as interstitials at 400 °C. Its own record lists a doubt.", "r²SCAN": 0.82, "r²SCAN+rVV10": 0.83, "PBEsol": 0.89, "RPBE": 0.84}, {"member": "B", "note": "With vacancies in equilibrium, r²SCAN has at most about 10^-16 of the guests as interstitials at 400 °C. Its own record lists a doubt.", "r²SCAN": 1.37, "r²SCAN+rVV10": 1.36, "PBEsol": 1.3, "RPBE": 1.24}, {"member": "C", "note": "With vacancies in equilibrium, r²SCAN has at most about 10^-4 of the guests as interstitials at 400 °C.", "r²SCAN": 1.69, "r²SCAN+rVV10": 1.71, "PBEsol": 1.75, "RPBE": 1.58}, {"member": "N", "note": "Its own record lists a doubt.", "r²SCAN": 1.12, "r²SCAN+rVV10": 1.12, "PBEsol": 1.1, "RPBE": 1.02}, {"member": "O", "note": "With vacancies in equilibrium, r²SCAN has at most about 10^-4 of the guests as interstitials at 400 °C.", "r²SCAN": 0.69, "r²SCAN+rVV10": 0.7, "PBEsol": 0.67, "RPBE": 0.59}, {"member": "F", "note": "With vacancies in equilibrium, r²SCAN has at most about 10^-13 of the guests as interstitials at 400 °C.", "r²SCAN": 0.43, "r²SCAN+rVV10": 0.43, "PBEsol": 0.39, "RPBE": 0.38}, {"member": "P", "note": "In its lowest form the guest has taken a host atom's site, and pushed that atom out. In the lowest interstitial at least one of the host's atoms has left its own site, which may take a high barrier. The values assume that such an atom stays near, though it may go off altogether and leave the guest with a vacancy. By the quicker settings, the guest in the undisturbed crystal lies about 0.9 eV higher, and would have a higher solution energy, a stronger binding to vacancies and perhaps a lower barrier, by up to that much. With vacancies in equilibrium, r²SCAN has at most about 10^-33 of the guests as interstitials at 400 °C. Its own record lists a doubt.", "r²SCAN": 0.87, "r²SCAN+rVV10": 0.87, "PBEsol": 0.77, "RPBE": 0.75}, {"member": "S", "note": "With vacancies in equilibrium, r²SCAN has at most about 10^-30 of the guests as interstitials at 400 °C. Its own record lists a doubt.", "r²SCAN": 0.84, "r²SCAN+rVV10": 0.86, "PBEsol": 0.96, "RPBE": 0.78}, {"member": "Cl", "note": "With vacancies in equilibrium, r²SCAN has at most about 10^-29 of the guests as interstitials at 400 °C. Its own record lists a doubt.", "r²SCAN": 0.92, "r²SCAN+rVV10": 0.94, "PBEsol": 1.03, "RPBE": 0.83}, {"member": "Ar", "note": "In the lowest interstitial at least one of the host's atoms has left its own site, which may take a high barrier. The values assume that such an atom stays near, though it may go off altogether and leave the guest with a vacancy. With vacancies in equilibrium, r²SCAN has at most about 10^-29 of the guests as interstitials at 400 °C. Its own record lists a doubt.", "r²SCAN": 0.9, "r²SCAN+rVV10": 0.93, "PBEsol": 0.97, "RPBE": 0.81}, {"member": "Br", "note": "In its lowest form the guest has taken a host atom's site, and pushed that atom out. In the lowest interstitial at least one of the host's atoms has left its own site, which may take a high barrier. The values assume that such an atom stays near, though it may go off altogether and leave the guest with a vacancy. With vacancies in equilibrium, r²SCAN has at most about 10^-32 of the guests as interstitials at 400 °C. Its own record lists a doubt.", "r²SCAN": 1.56, "r²SCAN+rVV10": 1.59, "PBEsol": 1.41, "RPBE": 1.43}, {"member": "I", "note": "In its lowest form the guest has taken a host atom's site, and pushed that atom out. In the lowest interstitial at least one of the host's atoms has left its own site, which may take a high barrier. The values assume that such an atom stays near, though it may go off altogether and leave the guest with a vacancy. With vacancies in equilibrium, r²SCAN has at most about 10^-33 of the guests as interstitials at 400 °C. Its own record lists a doubt.", "r²SCAN": 2.34, "r²SCAN+rVV10": 2.39, "PBEsol": 2.34, "RPBE": 2.11}], "agreement": {"margin": 0.03, "all methods": {"on_each_member's_sign": {"agree": 13, "disagree": 0}, "on_each_pair's_order": {"agree": 70, "disagree": 2, "too_close_to_tell": 6}}, "r²SCAN+rVV10 against r²SCAN": {"on_each_member's_sign": {"agree": 13, "disagree": 0}, "on_each_pair's_order": {"agree": 74, "disagree": 0, "too_close_to_tell": 4}, "mean_difference": 0.0138, "mean_absolute_difference_as_percent_of_the_mean_size": 1.4, "mean_absolute_difference_in_changes_between_members_as_percent_of_their_mean_size": 3.0}, "PBEsol against r²SCAN": {"on_each_member's_sign": {"agree": 13, "disagree": 0}, "on_each_pair's_order": {"agree": 72, "disagree": 1, "too_close_to_tell": 5}, "mean_difference": -0.00154, "mean_absolute_difference_as_percent_of_the_mean_size": 6.4, "mean_absolute_difference_in_changes_between_members_as_percent_of_their_mean_size": 15.7}, "RPBE against r²SCAN": {"on_each_member's_sign": {"agree": 13, "disagree": 0}, "on_each_pair's_order": {"agree": 70, "disagree": 1, "too_close_to_tell": 7}, "mean_difference": -0.0946, "mean_absolute_difference_as_percent_of_the_mean_size": 9.2, "mean_absolute_difference_in_changes_between_members_as_percent_of_their_mean_size": 10.3}}}, {"quantity": "log₁₀ of a lone interstitial's diffusivity in m²/s, in the fastest direction at 400 °C, by transition-state theory with the guest's own vibrations", "methods_and_checks": [{"for": ["H"], "about": "Calculated in VASP, in an ideal crystal, at r²SCAN's structures, which began from learned potentials' searches. The other methods are single points. A check against measurements of hydrogen in compounds had too few cases for a verdict."}, {"for": ["He", "F", "P", "S", "Cl", "Ar", "Br", "I"], "about": "Calculated in VASP, in an ideal crystal, at r²SCAN's structures, which began from learned potentials' searches. The other methods are single points. We found no sound measurement for this sort of guest and host, so these values are unchecked."}, {"for": ["B", "C", "N", "O"], "about": "Calculated in VASP, in an ideal crystal, at r²SCAN's structures, which began from learned potentials' searches. The other methods are single points. A check against measurements of B, C, N or O in compounds had too few cases for a verdict."}], "members": [{"member": "H", "note": "With vacancies in equilibrium, r²SCAN has at most about 10^-3 of the guests as interstitials at 400 °C.", "r²SCAN": -8.1, "r²SCAN+rVV10": -8.1, "PBEsol": -7.9, "RPBE": -7.8}, {"member": "He", "note": "With vacancies in equilibrium, r²SCAN has at most about 10^-13 of the guests as interstitials at 400 °C. Its own record lists a doubt.", "r²SCAN": -12.1, "r²SCAN+rVV10": -12.2, "PBEsol": -12.6, "RPBE": -12.3}, {"member": "B", "note": "With vacancies in equilibrium, r²SCAN has at most about 10^-16 of the guests as interstitials at 400 °C. Its own record lists a doubt.", "r²SCAN": -16.4, "r²SCAN+rVV10": -16.3, "PBEsol": -15.8, "RPBE": -15.4}, {"member": "C", "note": "With vacancies in equilibrium, r²SCAN has at most about 10^-4 of the guests as interstitials at 400 °C.", "r²SCAN": -18.3, "r²SCAN+rVV10": -18.4, "PBEsol": -18.7, "RPBE": -17.6}, {"member": "N", "note": "Its own record lists a doubt.", "r²SCAN": -14.1, "r²SCAN+rVV10": -14.2, "PBEsol": -14.0, "RPBE": -13.4}, {"member": "O", "note": "With vacancies in equilibrium, r²SCAN has at most about 10^-4 of the guests as interstitials at 400 °C.", "r²SCAN": -11.5, "r²SCAN+rVV10": -11.6, "PBEsol": -11.3, "RPBE": -10.7}, {"member": "F", "note": "With vacancies in equilibrium, r²SCAN has at most about 10^-13 of the guests as interstitials at 400 °C.", "r²SCAN": -9.8, "r²SCAN+rVV10": -9.9, "PBEsol": -9.5, "RPBE": -9.4}, {"member": "P", "note": "In its lowest form the guest has taken a host atom's site, and pushed that atom out. In the lowest interstitial at least one of the host's atoms has left its own site, which may take a high barrier. The values assume that such an atom stays near, though it may go off altogether and leave the guest with a vacancy. By the quicker settings, the guest in the undisturbed crystal lies about 0.9 eV higher, and would have a higher solution energy, a stronger binding to vacancies and perhaps a lower barrier, by up to that much. With vacancies in equilibrium, r²SCAN has at most about 10^-33 of the guests as interstitials at 400 °C. Its own record lists a doubt.", "r²SCAN": -13.7, "r²SCAN+rVV10": -13.7, "PBEsol": -13.1, "RPBE": -12.9}, {"member": "S", "note": "With vacancies in equilibrium, r²SCAN has at most about 10^-30 of the guests as interstitials at 400 °C. Its own record lists a doubt.", "r²SCAN": -12.6, "r²SCAN+rVV10": -12.8, "PBEsol": -13.4, "RPBE": -12.1}, {"member": "Cl", "note": "With vacancies in equilibrium, r²SCAN has at most about 10^-29 of the guests as interstitials at 400 °C. Its own record lists a doubt.", "r²SCAN": -12.6, "r²SCAN+rVV10": -12.8, "PBEsol": -13.4, "RPBE": -11.9}, {"member": "Ar", "note": "In the lowest interstitial at least one of the host's atoms has left its own site, which may take a high barrier. The values assume that such an atom stays near, though it may go off altogether and leave the guest with a vacancy. With vacancies in equilibrium, r²SCAN has at most about 10^-29 of the guests as interstitials at 400 °C. Its own record lists a doubt.", "r²SCAN": -13.7, "r²SCAN+rVV10": -13.9, "PBEsol": -14.1, "RPBE": -13.1}, {"member": "Br", "note": "In its lowest form the guest has taken a host atom's site, and pushed that atom out. In the lowest interstitial at least one of the host's atoms has left its own site, which may take a high barrier. The values assume that such an atom stays near, though it may go off altogether and leave the guest with a vacancy. With vacancies in equilibrium, r²SCAN has at most about 10^-32 of the guests as interstitials at 400 °C. Its own record lists a doubt.", "r²SCAN": -18.6, "r²SCAN+rVV10": -18.8, "PBEsol": -17.2, "RPBE": -17.2}, {"member": "I", "note": "In its lowest form the guest has taken a host atom's site, and pushed that atom out. In the lowest interstitial at least one of the host's atoms has left its own site, which may take a high barrier. The values assume that such an atom stays near, though it may go off altogether and leave the guest with a vacancy. With vacancies in equilibrium, r²SCAN has at most about 10^-33 of the guests as interstitials at 400 °C. Its own record lists a doubt.", "r²SCAN": -24.4, "r²SCAN+rVV10": -24.8, "PBEsol": -24.4, "RPBE": -22.6}], "agreement": {"margin": 0.3, "all methods": {"on_each_member's_sign": {"agree": 13, "disagree": 0}, "on_each_pair's_order": {"agree": 70, "disagree": 2, "too_close_to_tell": 6}}, "r²SCAN+rVV10 against r²SCAN": {"on_each_member's_sign": {"agree": 13, "disagree": 0}, "on_each_pair's_order": {"agree": 74, "disagree": 0, "too_close_to_tell": 4}, "mean_difference": -0.123, "mean_absolute_difference_as_percent_of_the_mean_size": 1.0, "mean_absolute_difference_in_changes_between_members_as_percent_of_their_mean_size": 2.8}, "PBEsol against r²SCAN": {"on_each_member's_sign": {"agree": 13, "disagree": 0}, "on_each_pair's_order": {"agree": 72, "disagree": 0, "too_close_to_tell": 6}, "mean_difference": 0.0385, "mean_absolute_difference_as_percent_of_the_mean_size": 3.4, "mean_absolute_difference_in_changes_between_members_as_percent_of_their_mean_size": 15.1}, "RPBE against r²SCAN": {"on_each_member's_sign": {"agree": 13, "disagree": 0}, "on_each_pair's_order": {"agree": 72, "disagree": 1, "too_close_to_tell": 5}, "mean_difference": 0.731, "mean_absolute_difference_as_percent_of_the_mean_size": 5.3, "mean_absolute_difference_in_changes_between_members_as_percent_of_their_mean_size": 11.4}}}]}